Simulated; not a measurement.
{"formula": "MnPd9Al2", "space_group": "P4/mmm", "property": "magnetic ground state among collinear orders", "method": {"name": "r²SCAN", "program": "dft", "known_error": "On metals of V to Ni other than oxides and halides in our tests, it told rightly whether a magnet has a net moment or is an antiferromagnet in 82 of 96, made strong magnets' net moments 14% too large on average, and gave moments to 13 of 22 that have no magnetic order. Its competing phases and elements may have used any of our builds. Put on one zero, their energies agreed within 0.13 meV per atom in nine of ten, but about one magnetic run in fifty ended in another state."}, "notes": ["The moments are spins alone, and a site's is that within a sphere whose radius is about 0.4 of its atom's shortest bond.", "A label such as Pd1 counts that element's sites, in the structure's order.", "The polarisation is averaged over about 0.1 eV.", "Moments that are too large can reverse the polarisation's sign, as they do in iron.", "In our tests r²SCAN made most magnetic metals' net moments too large, a few by over half. A weak moment can be several times too large, and even a large one may not be real."], "caution": "Some of these results are doubtful; see the notes after them.", "values": {"magnetic_order": "ferromagnetic", "kind_of_order_is_decided_in_this_method": false, "net_moment_μB_per_formula_unit": 4.4, "magnetisation_T": 0.29, "site_moments_μB": {"Mn": 4.13, "Pd1": 0.13, "Pd4": 0.06}, "spin_polarisation_at_fermi_level_percent": 0, "list_of_orders": [{"order": "parallel spins", "energy_meV_per_magnetic_atom": 0}, {"order": "spins opposed in none of the Mn–Mn pairs at 3.90 Å and all at 11.51 Å", "energy_meV_per_magnetic_atom": 1.7}, {"order": "spins opposed in 1/4 of the Mn–Mn pairs at 3.90 Å and none at 11.51 Å", "energy_meV_per_magnetic_atom": 30}, {"order": "spins opposed in half of the Mn–Mn pairs at 3.90 Å and none at 11.51 Å", "energy_meV_per_magnetic_atom": 54}, {"order": "spins opposed in all of the Mn–Mn pairs at 3.90 Å and none at 11.51 Å", "energy_meV_per_magnetic_atom": 72}]}, "structure": {"cell": {"a": 3.897, "c": 11.545}, "sites": [["Mn", "1a", 0, 0, 0], ["Pd", "1c", 0.5, 0.5, 0], ["Pd", "2e", 0, 0.5, 0.5], ["Pd", "2h", 0.5, 0.5, 0.3343], ["Pd", "4i", 0, 0.5, 0.1699], ["Al", "2g", 0, 0, 0.3346]], "relaxed_in": "r²SCAN", "starting_structure": "a calculated one, made by putting other elements into a structure from the Materials Project or the Crystallography Open Database and relaxing it with the learned potential PET-OMat"}, "ground_state": {"method": "r²SCAN", "program": "dft", "energy_above_hull_meV_per_atom": 34}, "notes_on_the_results": {"notes": ["By their coarse meshes of k-points, the list's energies can be several meV off.", "The magnetic order is undecided, since the lowest states are too close to rank with confidence. One of them has opposed spins and no net moment, and the values are for another.", "This is the lowest state found from seven collinear starts. The list's distances and energies, per Mn, are from rougher runs with fewer k-points, on the structure relaxed from parallel spins. With the full k-points, and relaxed only where that promised a gain, the best other state lies 3.6 meV per Mn higher. The list leaves out further states, from +65 up."]}}